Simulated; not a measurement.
{"formula": "Fe2MnAl", "space_group": "F-43m", "property": "relaxed structure and formation energy", "method": {"name": "r²SCAN", "program": "dft", "known_error": "On magnetic metals in our tests, it missed measured formation enthalpies by 0.08 eV per atom and volumes by 2% on average. Its competing phases and elements may have used any of our builds. Put on one zero, their energies agreed within 0.13 meV per atom in nine of ten, but about one magnetic run in fifty ended in another state."}, "notes": ["A learned potential took the relaxation's first steps, and DFT finished it. No distortion of lower symmetry was looked for, except any that an order of spins or orbitals brings, so the crystal may be unstable against one.", "The hull is built from a list of measured and predicted phases of these elements, in the same method. Most of those were relaxed by a learned potential and then loosely by DFT, which in a few left the potential's cell as it was.", "In our tests the cohesive energies of 22 transition metals missed by 0.4 eV per atom on average, and a compound carries its elements' errors in proportion.", "The states at the Fermi level are averaged over about 0.1 eV.", "A label such as Fe1 counts that element's sites, in the structure's order.", "The relaxed crystal is itself among the listed phases, one from the Materials Project.", "r²SCAN puts the magnetic metals Cr, Fe and Co too low in energy beside many of their compounds, so one that has been made can seem unstable, most of all where that element is among its competing phases. In our tests, the formation energies of CoSb, Co₂P, Zr₂Co, HfCo₂, FeGe, FeSi and Cr₃Si lay about 0.1 to 0.2 eV per atom above measured ones, but those of Pt's alloys with Cr or Fe (CrPt₃, FePt, FePt₃ and Fe₃Pt) lay about as far below.", "r²SCAN can give a metal moments that are too large, or that the real one lacks, and can choose the wrong order."], "structure": {"cell": {"a": 5.86}, "sites": [["Fe", "4a", 0, 0, 0], ["Fe", "4c", 0.25, 0.25, 0.25], ["Mn", "4b", 0.5, 0.5, 0.5], ["Al", "4d", 0.75, 0.75, 0.75]], "relaxed_in": "r²SCAN", "before_relaxation": {"source": "a calculated one from the Materials Project", "space_group": "F-43m", "cell": {"a": 5.816}, "sites": [["Fe", "4a", 0, 0, 0], ["Fe", "4c", 0.25, 0.25, 0.25], ["Mn", "4b", 0.5, 0.5, 0.5], ["Al", "4d", 0.75, 0.75, 0.75]]}}, "values": {"formation_energy_eV_per_atom": -0.173, "energy_above_hull_meV_per_atom": 14, "cohesive_energy_eV_per_atom": 4.21, "band_gap_eV": 0.0, "states_at_fermi_level_per_eV_per_atom": 0.32, "unenhanced_sommerfeld_coefficient_mJ_per_K2_per_mol_of_atoms": 0.76, "density_g_per_cm3": 6.39, "volume_Å3_per_atom": 12.58, "magnetic_order": "ferromagnetic", "kind_of_order_is_decided_in_this_method": true, "net_moment_μB_per_formula_unit": 8.08, "dimensions_of_bonding": 3, "is_polar": false, "nearest_neighbours_Å": {"Fe–Al": 2.54, "Fe–Fe": 2.54, "Fe–Mn": 2.54}, "neighbours": {"Fe1": "4 Fe at 2.54 Å, 4 Al at 2.54 Å and 6 Mn at 2.93 Å", "Fe2": "4 Fe at 2.54 Å, 4 Mn at 2.54 Å and 6 Al at 2.93 Å", "Mn": "10 Fe (4 at 2.54 and 6 at 2.93 Å) and 4 Al at 2.54 Å", "Al": "10 Fe (4 at 2.54 and 6 at 2.93 Å) and 4 Mn at 2.54 Å"}, "lowest_mixture_of_other_formulas": [{"formula": "Fe3Al", "space_group": "R-3m", "share_of_atoms": 0.667, "formation_energy_eV_per_atom": -0.188, "structure_is_from": "our own calculations"}, {"formula": "Mn3Al", "space_group": "I4/mmm", "share_of_atoms": 0.333, "formation_energy_eV_per_atom": -0.186, "structure_is_from": "our own calculations"}], "energy_above_that_mixture_meV_per_atom": 14}, "measured": ["Measured on MnFe2Al (Fm-3m): saturation moment per atom 0.3425 μB (2 K, spontaneous magnetization).", "Measured on Fe2MnAl (L21): saturation moment per atom 0.395 μB (spontaneous magnetisation at 4.2 or 5 K).", "Measured on AlFe2Mn (Fm-3m): saturation moment per atom 0.33 μB (spontaneous magnetisation)."], "notes_on_the_results": {"notes": ["The formation energy is relative to ferromagnetic bcc Fe, antiferromagnetic δ-Mn (lower in r²SCAN than its usual form) and fcc Al.", "Another structure of this formula, one from the Materials Project in space group I4/mmm, lies 71 meV per atom above the crystal."]}, "run_times": {"relaxation_and_ground_state": ["The learned potential PET-OMat, first guess at the structure, which DFT may not use (4 atoms): 13 s on 4 vCPUs (AMD EPYC).", "r²SCAN single point, 12 runs (spin-polarised): from 6 s (4 atoms, 6×6×6 k-mesh) to 31 s (8 atoms, 432 k-points, light settings) on 4 vCPUs (AMD EPYC), summing to 2.6 min.", "r²SCAN single point, 2 runs (16 atoms, spin-polarised): 12 s (216 k-points, light settings) and 21 s (432 k-points) on 16 vCPUs (AMD EPYC).", "r²SCAN relaxation (4 atoms, 9×9×9 k-mesh, spin-polarised, 5 steps): 11 s on 4 vCPUs (AMD EPYC).", "r²SCAN relaxation, 7 runs (spin-polarised): from 9 s (8 atoms, 392 k-points, 6 steps) to 50 s (16 atoms, 432 k-points, 8 steps) on 16 vCPUs (AMD EPYC), summing to 3.0 min.", "r²SCAN single point with band energies, 2 runs (4 atoms, 16×16×16 k-mesh, spin-polarised): 19 s (bands at 145 k-points) and 20 s (bands at 12 k-points) on 4 vCPUs (AMD EPYC).", "Together these used 71 vCPU-minutes."]}}